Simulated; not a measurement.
{"formula": "Rb2HgPtBr6", "space_group": "Fm-3m", "property": "Bader charges", "method": {"name": "r²SCAN+rVV10, with Bader's analysis of the density", "program": "our DFT code", "known_error": "In our tests on over 100 crystals, our DFT code's and VASP's mean charges of an element differed by 0.01 e in the median, and by about 0.3 e at most, in perchlorates, where our DFT code's match a calculation with all the electrons."}, "notes": ["A Bader charge is not an oxidation state: in a salt it's usually smaller, and in an alloy it also counts how the atoms share the space.", "Our own script averages the atoms' charges, and gives any maximum of the density on a bond between two like atoms of a non-metal or metalloid to those atoms.", "Electrons between the atoms, as in an electride, count as an atom's unless the density has a maximum there.", "The values leave out spin–orbit coupling."], "caution": "The crystal's structure or ground state is in some doubt; see the notes after the results.", "structure": {"cell": {"a": 10.815}, "sites": [["Rb", "8c", 0.25, 0.25, 0.25], ["Hg", "4a", 0, 0, 0], ["Pt", "4b", 0.5, 0.5, 0.5], ["Br", "24e", 0.2661, 0, 0]], "relaxed_in": "r²SCAN+rVV10", "starting_structure": "a calculated one from the Alexandria database"}, "values": {"mean_charges_e": {"Rb": 0.88, "Hg": 0.4, "Pt": 0.51, "Br": -0.45}, "mean_basin_volumes_Å3": {"Rb": 30.9, "Hg": 24.3, "Pt": 17.2, "Br": 35.5}}, "ground_state": {"method": "r²SCAN+rVV10", "program": "our DFT code", "energy_above_hull_meV_per_atom": 77, "magnetic_order": "none"}, "notes_on_the_results": {"notes": ["The remaining notes are on the crystal's structure and ground state.", "The ground state's bands, in r²SCAN+rVV10, touch or overlap only slightly, and that functional can close a real gap."]}, "run_times": {"this_property": ["Our DFT code, r²SCAN+rVV10 single point with Bader charges (10 atoms, 7×7×7 k-mesh): 34 s on 4 vCPUs (Intel Xeon)."]}}